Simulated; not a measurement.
{"formula": "Ba2Pd3Sn5", "space_group": "Ibam", "property": "Mössbauer parameters", "of": {"nucleus": "119Sn"}, "method": {"name": "r²SCAN", "program": "dft", "known_error": "In our tests its isomer shifts missed 27 measured ones by 0.12 mm/s on average, and its splittings were typically a quarter off, and too large for tin(II)."}, "notes": ["The parameters are for atoms at rest. Velocities are for the γ ray of 23.87 keV. The splitting has the sign of eQVzz, for the excited level's tabulated quadrupole moment Q of −132 mb (Stone, IAEA, INDC(NDS)-0833, 2021). A site's number counts its element's sites in the structure's order.", "The isomer shift is against CaSnO₃ or SnO₂, from the density at the nucleus by a straight line that is fitted to the measured shifts of 27 sites. How well it ranks similar crystals hasn't been tested.", "Spin–orbit coupling is left out, which can move the gradients at and beside Sn. In our tests it moved some heavy elements' by next to nothing, and Bi's in Bi₂Se₃ by over half."], "structure": {"cell": {"a": 11.296, "b": 13.393, "c": 6.755}, "sites": [["Ba", "8j", 0.2423, 0.3667, 0], ["Pd", "4a", 0, 0, 0.25], ["Pd", "8j", 0.1157, 0.6287, 0], ["Sn", "4b", 0.5, 0, 0.25], ["Sn", "8g", 0, 0.245, 0.25], ["Sn", "8j", 0.1451, 0.1033, 0]], "relaxed_in": "r²SCAN", "starting_structure": "a calculated one from the Alexandria database"}, "values": {"sites": {"Sn1": {"isomer_shift_mm_per_s": 2.0, "quadrupole_splitting_mm_per_s": 0.76, "Vzz_1e21_V_per_m2": -9.19, "asymmetry": 0.15, "Vzz_axis": "along a"}, "Sn2": {"isomer_shift_mm_per_s": 2.11, "quadrupole_splitting_mm_per_s": 1.37, "Vzz_1e21_V_per_m2": -16.5, "asymmetry": 0.1, "Vzz_axis": "at 51° to its shortest bond (to Pd)"}, "Sn3": {"isomer_shift_mm_per_s": 2.06, "quadrupole_splitting_mm_per_s": 0.91, "Vzz_1e21_V_per_m2": -10.9, "asymmetry": 0.24, "Vzz_axis": "at 28° to its shortest bond (to Pd)"}}, "mean_isomer_shift_mm_per_s": 2.07}, "ground_state": {"method": "r²SCAN", "program": "dft", "energy_above_hull_meV_per_atom": 3, "magnetic_order": "none"}, "notes_on_the_results": {"notes": ["By Löwdin's projections, Sn1's valence shell holds 1.42 s and 2.64 p electrons, of which the p orbital along the axis of Vzz holds 0.97 electrons, and the two across it 0.83 each on average; Sn2's valence shell holds 1.41 s and 2.63 p electrons, of which the p orbital along the axis of Vzz holds 1.01 electrons, and the two across it 0.81 each on average; Sn3's valence shell holds 1.40 s and 2.68 p electrons, of which the p orbital along the axis of Vzz holds 0.99 electrons, and the two across it 0.85 each on average. These counts move charge from anions to cations, so they compare only between sites with like neighbours, and to about 0.03 electron. In our tests such counts followed large changes of a gradient, but not always those of about 10%. In a few test crystals an s electron was worth about +3.6 mm/s of shift, and a p electron −0.4."]}, "run_times": {"this_property": ["r²SCAN single point with electric field gradients, 2 runs (20 atoms): 30 s (192 k-points) and 35 s (360 k-points) on 16 vCPUs (Intel Xeon).", "r²SCAN single point (20 atoms, 192 k-points): 39 s on 16 vCPUs (Intel Xeon).", "Together these used 28 vCPU-minutes."]}}